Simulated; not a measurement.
{"step": "Co(acac)3* → Co(CH3C(O)CHC(CH2)O)(acac)2* + H*", "covered_by": "acac*, 2 in the cell, or 1.3 a nm²", "abbreviations": {"acac": "acetylacetonate, C5H7O2"}, "face": "CoSi(100)", "about": "Part of a network of reactions for the thermal atomic layer deposition of CoSi on itself. The slab was cut from the crystal at rev-vdW-DF2's lattice (a = 4.419 Å), and is 7.5 Å thick, with its lowest 50% of atoms held and Co and Si outermost. In rev-vdW-DF2 it had the lowest surface energy, by only 1 to 3%, of 29 endings of 6 low-index faces that aren't polar, each in its smallest cell, at chemical potentials midway between those of the film's equilibria with its two neighbouring solids. In rev-vdW-DF2's tests of this slab with Cl, CO and an adatom, a finer k-mesh than the energies' moved an energy of adsorption by up to 0.008 eV (0.5%), a wider cell (where the site was the same) by 0.005 eV (0.3%), and more held layers by 0.01 eV (0.7%), where the percentages are of those energies' mean size. The clean slab has no moment in rev-vdW-DF2, but r²SCAN+rVV10 has a magnetic state that is 20 meV an atom lower, which isn't used.", "method": "Plane-wave PAW DFT in our DFT code. rev-vdW-DF2 made the structures and vibrations, from starts that learned potentials proposed, and r²SCAN+rVV10, optB88-vdW and RPBE are single points on those structures. optB88-vdW is close kin to rev-vdW-DF2, so their agreement shows little. RPBE has no dispersion, so it binds large fragments too weakly, to the slab and to each other. A star marks what is adsorbed. Energies are electronic, with no zero-point energy unless they say so. PET-MAD ran with D3 dispersion. The slab is Co64Si64, with its lowest 64 atoms held, in a cell of 1.56 nm² by 27.5 Å, with a dipole correction. Its k-mesh is 2×2 shifted for structures and 2×2 shifted for energies, which are extrapolated from a Gaussian smearing of 0.2 eV. Each energy had a search for lower electronic states. rev-vdW-DF2's also tested for a magnet, and the other methods have spin only where it found one. In a bond or a structure the slab's atoms are marked (s) and the layer's (l), and z is from the slab's highest atom under the layer alone. Atoms count as bonded within 1.22 times the sum of their covalent radii plus 0.1 Å, and hollows of different stacking aren't told apart. Wavenumbers are with the slab held still, so by the reduced mass the stretch of a bond to one of its atoms is too low, by up to about half where that atom is much the lighter. The layer is held still too, so the stretch of a heavy atom's bond to one of its light atoms can be several times too low. The layer's copies are spectators, and whatever the equation names is added to them. Every structure has that same count, which stay whole on the slab but are arranged anew, and its energy is taken against the layer alone, as its own search arranged it, which needn't be the lowest way. What is added can squeeze the spectators into the rest of a small cell, which can cost more than on a wide face at this coverage. Only a metal atom that is added, bare or in a complex, may bond to spectators, and not if one of its ligands is their like. Any other bond to one counts as another species, and so as another step. Whether such a layer would form, or last at a process's temperature, isn't tested here. Each reactant and product is at its lowest found, in a cell of its own with the whole layer. But Co(acac)3* was sought by landing the free molecule, so a lower form may lie behind a barrier. A path may pass through such a form, and the values still count from the given one.", "the_layer_alone_in_rev-vdW-DF2": {"copies_by_their_bonds": {"C to 1 Co (×2); O to 1 Si (×2)": 2}}, "search": "The learned potential PET-MAD began 18 scans and 40 guesses with the bonds half made, tried tops in 80 further arrangements of the spectators, and refined the lowest. DFT tried 3 of its lowest paths, and a lower one may exist. Moves between sites, of the spectators too, are taken to be faster than the step.", "known_errors": ["Against 15 barriers of small molecules on Ru, Rh, Ir and NiAl, derived from measurements (three are those of functionals that match molecular beams, one of them RPBE), the mean absolute error was 0.41 eV (46% of the mean size) in rev-vdW-DF2, 0.50 (55%) in r²SCAN+rVV10, 0.35 (39%) in optB88-vdW and 0.16 (18%) in RPBE. On average rev-vdW-DF2 put the 7 from the gas 0.56 eV (77%) too low, the 5 splittings on the surface 0.29 eV (31%) too low and the 3 recombinations 0.28 eV (22%) too high. In rev-vdW-DF2, 29 differences between them of over 0.2 eV (0.87 on average) were 58% off, and 86% had the right sign. So rev-vdW-DF2 missed our pass mark (0.2 eV and 25%, with differences under 50% off and 85% right in sign). RPBE met it. Trends between faces are barely tested. No measured case had a halogen, a precursor or a large ligand, or was on Mo or a silicide.", "In all 26 whole reactions that were checked against tabulated enthalpies (of metal halides, carbonyls and RuO₄), all four methods put the way from the gaseous precursor to the film too far uphill, by a mean 1.6 to 1.9 eV a molecule (47% to 57% of the mean size). Their spread doesn't show this error, and how it's shared among the steps is unknown.", "That check is of clean faces. Among spectators only two values were checked, water's binding among O on Ru and CO's barrier to burning among O on Rh (with 0.44 of a layer, against the measured 0.5), and the mean absolute error was 0.18 eV (20% of the mean size) in rev-vdW-DF2, 0.33 (37%) in r²SCAN+rVV10, 0.18 (21%) in optB88-vdW and 0.27 (30%) in RPBE. These are too few for a pass.", "A lower arrangement may exist. A fragment that is no step's reactant has seldom had such a start.", "Of 161 random states and tops on covered faces, a search twice as long from another seed found one lower by over 0.1 eV for 29 (18%), by 1.12 eV at most, and only a higher one for 25. It found one for 1 of the 2 that had none.", "In 14 random cases with no spin in the narrower cells, VASP's r²SCAN+rVV10 gave the saddles' heights over their two ends within 0.008 eV of this program's on average (1.0% of their mean size), and 0.04 eV at worst."], "outcome": "The top is a saddle that was converged on DFT's forces, with a negative curvature along its mode. DFT relaxations from its two sides gave the structures before and after it. Those could stop at 0.05 eV/Å, so either may be a shelf and no true minimum.", "top_above_the_reactants_eV": {"covered": {"rev-vdW-DF2": 0.82, "r²SCAN+rVV10": 0.55, "optB88-vdW": 0.85, "RPBE": 3.37, "range": "2.82 eV, 202% of their mean size (0.30 eV without RPBE)"}, "clean": {"rev-vdW-DF2": 0.73, "r²SCAN+rVV10": 0.72, "optB88-vdW": 0.82, "RPBE": 1.01}}, "top_above_the_free_molecule_eV": {"covered": {"rev-vdW-DF2": -0.1, "r²SCAN+rVV10": -0.5, "optB88-vdW": -0.35, "RPBE": 3.78, "range": "4.28 eV, 362% of their mean size (0.40 eV without RPBE)", "signs": "differ, but only by RPBE's"}, "clean": {"rev-vdW-DF2": -1.43, "r²SCAN+rVV10": -1.83, "optB88-vdW": -1.5, "RPBE": 1.8}}, "rise_of_the_top_from_the_clean_face_eV": {"rev-vdW-DF2": 1.33, "r²SCAN+rVV10": 1.32, "optB88-vdW": 1.14, "RPBE": 1.98, "range": "0.84 eV, 58% of their mean size (0.19 eV without RPBE)", "signs": "agree"}, "rates": {"about": "By transition-state theory, at kT/h over the highest in free energy of the top and the two sides, with no tunnelling, diffusion or count of equivalent paths. Where two fragments meet, a constant is per site, and is to be multiplied by both coverages. The adsorbate's atoms vibrate harmonically on a rigid slab, with imaginary modes and those under 50 cm⁻¹ raised to that, which understates the entropy of what is loosely bound. They leave out the layer's own vibrations and the entropy of its arrangements. The products apart have no energy here, so no rise to them is counted.", "°C": [200, 300, 400], "forward": {"rev-vdW-DF2_zero_point_change_to_the_top_eV": -0.15, "rev-vdW-DF2_prefactor_over_the_top_at_300_°C_per_s": "1.6e+09", "log10_rate_constant_per_s": {"rev-vdW-DF2": [2.1, 3.3, 4.2], "r²SCAN+rVV10": [5.0, 5.7, 6.2], "optB88-vdW": [1.8, 3.0, 3.9], "RPBE": [-25.0, -19.1, -14.9], "range": [30.0, 24.8, 21.1], "range_without_RPBE": [3.2, 2.7, 2.3]}}, "from_the_gas": {"about": "Of an ideal gas that is trapped at every collision, and then either leaves or takes this step, on 15 sites a nm². It assumes a free way to where the path begins, which may be a ready hole in the layer, so the real chance may be orders of magnitude lower.", "collisions_per_site_and_s_at_10_Pa": [4300.0, 3900.0, 3600.0], "log10_chance_per_collision_if_the_way_in_is_free": {"rev-vdW-DF2": [-7.9, -8.3, -8.5], "r²SCAN+rVV10": [-3.6, -4.7, -5.5], "optB88-vdW": [-5.2, -6.1, -6.6], "RPBE": [-49.2, -42.4, -37.5], "range": [45.6, 37.7, 32.0], "range_without_RPBE": [4.3, 3.6, 3.0]}}}, "in_rev-vdW-DF2": {"apart": {"Co(acac)3*": "no bond to the slab"}, "along_the_path": {"before": {"eV_against_the_top_on_the_structures_mesh": -0.76, "parting_C16–H17_Å": 1.11, "bonded": "C to 1 Co (×2); O to 1 Si; O to 1 Co"}, "top": {"eV_against_the_top_on_the_structures_mesh": 0.0, "parting_C16–H17_Å": 1.68, "bonded": "C to 1 Co (×3); O to 1 Si; H to 1 Co; O to 1 Co"}, "after": {"eV_against_the_top_on_the_structures_mesh": -0.37, "parting_C16–H17_Å": 2.59, "bonded": "C to 1 Co (×3); O to 1 Si; H to 2 Co and 1 Si; O to 1 Co"}}, "at_the_top": {"bonds_to_the_slab_Å": {"C8–Co(s)": [2.12], "C10–Co(s)": [2.06], "O15–Si(s)": [1.79], "C16–Co(s)": [2.22], "H17–Co(s)": [1.47], "O29–Co(s)": [2.06]}, "own_bonds_Å": {"C2–C6": 1.5, "Co1–O7": 1.93, "C6–O7": 1.27, "C6–C8": 1.44, "C8–C10": 1.44, "C10–C11": 1.51, "Co1–O15": 1.91, "C10–O15": 1.43, "C16–C20": 1.47, "Co1–O21": 1.89, "C20–O21": 1.29, "C20–C22": 1.42, "C22–C24": 1.39, "C24–C25": 1.5, "Co1–O29": 1.95, "C24–O29": 1.34, "C30–C34": 1.51, "Co1–O35": 1.89, "C34–O35": 1.28, "C34–C36": 1.4, "C36–C38": 1.4, "C38–C39": 1.51, "Co1–O43": 1.89, "C38–O43": 1.28}, "bader_charge_e": -1.1, "bader_charges_e": {"Co1": 1.4, "C2": 0.01, "C6": 0.8, "O7": -1.06, "C8": -0.13, "C10": 0.31, "C11": 0.02, "O15": -1.23, "C16": -0.14, "C20": 0.72, "O21": -1.05, "C22": -0.06, "C24": 0.56, "C25": 0.02, "O29": -1.07, "C30": 0.02, "C34": 0.75, "O35": -1.06, "C36": -0.05, "C38": 0.76, "C39": 0.02, "O43": -1.07}, "work_function_eV": {"the_layer_alone": 4.11, "with_it": 3.29}, "wavenumbers_cm-1": "600i 22 49 53 67 90 93 96 104 107 110 135 148 161 163 173 193 211 220 222 225 229 233 236 254 264 269 276 302 315 316 349 356 360 377 393 418 422 431 447 452 458 482 524 529 540 578 602 633 639 652 673 678 688 694 748 761 769 816 833 894 905 934 941 943 949 984 985 997 1002 1003 1008 1009 1016 1020 1031 1070 1086 1139 1177 1194 1234 1235 1270 1310 1325 1329 1333 1343 1345 1356 1395 1403 1404 1406 1408 1416 1420 1420 1422 1422 1427 1431 1457 1483 1493 1512 1553 2070 2773 2933 2935 2947 2949 2969 2982 2988 2995 3006 3007 3033 3037 3045 3048 3049 3057 3074 3118 3125", "to_the_nearest_spectators_Å": ["H17–O(l) 2.16", "C6–O(l) 2.93"], "structure_Å": "Co1 0.00 0.00 3.14; C2 0.06 4.18 3.43; H3 0.21 4.89 2.59; H4 0.96 4.15 4.05; H5 -0.79 4.55 4.02; C6 -0.27 2.82 2.90; O7 0.49 1.86 3.26; C8 -1.47 2.71 2.12; H9 -2.18 3.51 2.34; C10 -2.02 1.46 1.66; C11 -3.37 1.01 2.14; H12 -3.28 0.70 3.20; H13 -3.73 0.11 1.59; H14 -4.12 1.80 2.04; O15 -1.07 0.39 1.60; C16 -0.86 -3.92 2.12; H17 -1.96 -3.12 1.13; H18 -1.77 -4.04 2.73; H19 -0.26 -4.83 2.14; C20 -0.08 -2.75 2.52; O21 -0.73 -1.74 2.98; C22 1.35 -2.75 2.44; H23 1.85 -3.71 2.43; C24 2.09 -1.59 2.30; C25 3.54 -1.51 2.69; H26 3.56 -1.00 3.67; H27 3.98 -2.50 2.80; H28 4.13 -0.92 1.97; O29 1.53 -0.41 1.99; C30 -2.70 0.75 6.23; H31 -2.60 0.85 7.31; H32 -3.09 1.70 5.81; H33 -3.45 -0.03 6.01; C34 -1.40 0.40 5.56; O35 -1.44 0.41 4.28; C36 -0.28 0.08 6.34; H37 -0.37 0.12 7.42; C38 0.96 -0.30 5.79; C39 2.12 -0.64 6.68; H40 1.88 -0.51 7.74; H41 2.98 0.00 6.43; H42 2.42 -1.68 6.50; O43 1.21 -0.39 4.54; Co(s) -1.54 2.60 0.01; Si(s) -0.46 0.41 -0.08; Co(s) -1.30 -3.72 -0.04; Co(s) 1.68 -0.56 -0.06; O(l) -4.08 -3.07 1.53; O(l) 2.36 3.24 1.66"}}, "notes": ["Co(acac)3* is bound differently on the clean face (C to 1 Co (×2); O to 1 Si; O to 1 Co), so the two faces' values are of unlike states.", "In RPBE the reactant lies above the free molecule at this structure, so barriers and rates from that state mean little there."], "doubts": ["The barrier to getting through the layer from the gas has no estimate here, and may be what limits this step."], "run_times": ["a search for a fragment's layers with the learned potential PET-MAD (268 atoms): 9,609 s on 16 vCPUs (AMD EPYC).", "anneals by molecular dynamics, and relaxations with a learned potential, and not DFT (156 atoms): 141 s on one shared H100.", "relaxations with a learned potential, and not DFT (156 atoms): 2 s on one shared H100.", "rev-vdW-DF2 relaxation of a slab in our DFT code, 4 runs (156 atoms): 365 to 727 s each on 16 vCPUs (AMD EPYC).", "rev-vdW-DF2 single point on a slab in our DFT code, with a search for lower electronic states, 3 runs (156 to 199 atoms): 69 to 2,866 s each on 16 vCPUs (AMD EPYC).", "a search for a fragment's poses with the learned potential PET-MAD (171 atoms): 3,131 s on 16 vCPUs (AMD EPYC).", "a search for a step's saddles with the learned potential PET-MAD, 2 runs (171 to 199 atoms): 2,667 to 3,790 s each on 16 vCPUs (AMD EPYC).", "a search for a fragment's poses among spectators with the learned potential PET-MAD (199 atoms): 3,288 s on 16 vCPUs (Intel Xeon).", "rev-vdW-DF2 search for a saddle and its ends in our DFT code, with the learned potential PET-MAD choosing the steps (199 atoms): 3,194 s on 16 vCPUs (AMD EPYC).", "r²SCAN+rVV10 single point on a slab in our DFT code, with a search for lower electronic states, 2 runs (156 to 199 atoms): 294 to 336 s each on 16 vCPUs (AMD EPYC).", "optB88-vdW single point on a slab in our DFT code, with a search for lower electronic states, 2 runs (156 to 199 atoms): 72 to 111 s each on 16 vCPUs (AMD EPYC).", "RPBE single point on a slab in our DFT code, with a search for lower electronic states, 2 runs (156 to 199 atoms): 57 to 60 s each on 16 vCPUs (AMD EPYC).", "rev-vdW-DF2 force constants of an adsorbate by finite differences in our DFT code, 8 runs (199 atoms): 1,087 to 4,698 s each on 16 vCPUs (AMD EPYC, Intel Xeon)."]}